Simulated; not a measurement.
{"formula": "Cs2ZnGe3Se8", "space_group": "P2_12_12_1", "property": "relaxed structure and ground state", "method": {"name": "revPBE+D3", "program": "dft", "in_general": "The crystal is relaxed with density functional theory in a plane-wave PAW code, using revPBE+D3, with spin. That is revPBE, a GGA functional, with the D3(BJ) correction for dispersion forces. DFT starts from a learned potential's guess (PET-MAD or PET-OMat) where that lies near the starting structure, and from the starting structure too where the guess goes far. A few collinear magnetic orders are tried wherever a moment survives, and the relaxation keeps the starting symmetry unless such an order lowers it. All this is at 0 K, for perfectly ordered crystals, without zero-point energy, spin–orbit coupling or a Hubbard U."}, "structure": {"cell": {"a": 7.565, "b": 12.277, "c": 17.625}, "sites": [["Cs", "4a", 0.2503, 0.1793, 0.3474], ["Cs", "4a", 0.2475, 0.1202, 0.9481], ["Zn", "4a", 0.0099, 1.0009, 0.6527], ["Ge", "4a", 0.0075, 0.5171, 0.3476], ["Ge", "4a", 0.2389, 0.5537, 0.6782], ["Ge", "4a", 0.2358, 0.5686, 0.0177], ["Se", "4a", 0.0058, 0.8874, 0.0479], ["Se", "4a", 0.009, 0.8942, 0.2607], ["Se", "4a", 0.0178, 0.1203, 0.7659], ["Se", "4a", 0.0247, 0.1244, 0.5416], ["Se", "4a", 0.2428, 0.3617, 0.646], ["Se", "4a", 0.2415, 0.1314, 0.1503], ["Se", "4a", 0.2399, 0.3731, 0.8423], ["Se", "4a", 0.239, 0.377, 0.0493]], "relaxed_in": "revPBE+D3", "starting_structure": "a measured one from the Crystallography Open Database", "before_relaxation": {"space_group": "P2_12_12_1", "cell": {"a": 7.576, "b": 12.619, "c": 17.654}, "sites": [["Cs", "4a", 0.2452, 0.1851, 0.3484], ["Cs", "4a", 0.2486, 0.1255, 0.9464], ["Zn", "4a", 0.0125, 0.9973, 0.6516], ["Ge", "4a", 0.0114, 0.5195, 0.3476], ["Ge", "4a", 0.2362, 0.549, 0.679], ["Ge", "4a", 0.2377, 0.5607, 0.0168], ["Se", "4a", 0.003, 0.8973, 0.0482], ["Se", "4a", 0.0045, 0.9037, 0.2612], ["Se", "4a", 0.0162, 0.1115, 0.7648], ["Se", "4a", 0.0212, 0.1159, 0.5392], ["Se", "4a", 0.2362, 0.367, 0.6411], ["Se", "4a", 0.2372, 0.1281, 0.1502], ["Se", "4a", 0.2383, 0.3751, 0.8447], ["Se", "4a", 0.241, 0.379, 0.0536]]}}, "values": {"volume_Å3_per_atom": 29.23, "density_g_per_cm3": 4.79, "formation_energy_eV_per_atom": -0.615, "band_gap_eV": 1.31, "least_direct_gap_eV": 1.31, "magnetic_order": "none"}, "measured": ["Measured at an unlisted temperature: a = 7.576 Å, b = 12.619 Å and c = 17.654 Å (Morris et al., Chemistry of Materials, 2013; COD 4001807). The relaxed volume is 3.0% smaller. In the measured cell, the relaxed fractional coordinates put every atom within 0.13 Å of its measured place. One Cs atom's nearest Cs in the measured crystal lies at 4.28 Å, and in the relaxed one those two lie 4.08 Å apart. Either the calculation or the measurement may be at fault, since published coordinates are often much less sure than the cell."], "notes_on_the_results": {"notes": ["Relaxed Cs₂ZnGe₃Se₈: space group P2_12_12_1, 56 atoms in the primitive cell, 29.23 Å³ per atom, 4.79 g/cm³", "Neighbours: Cs1 has 11 Se at 3.52 to 4.32 Å, 1 Cs at 4.08 Å and 5 Ge at 4.31 to 4.59 Å [2 more Se at 5.03 to 5.15 Å]. Cs2 has 9 Se at 3.57 to 3.85 Å. Zn has 4 Se (1 at 2.46 and 3 at 2.48 Å) [ZnSe₄ tetrahedron, angles 100 to 117°]. Ge1, Ge2 and Ge3 have 4 Se at 2.33 to 2.44 Å [GeSe₄ tetrahedron, angles 97 to 117°]. Se1, Se2 and Se8 have 2 Ge at 2.40 to 2.44 Å (83 to 100° apart) and 3 Cs at 3.62 to 4.23 Å. Se3 has 1 Ge at 2.33 Å, 1 Zn at 2.48 Å (Ge–Se–Zn 97°) and 3 Cs (1 at 3.65, 1 at 3.76 and 1 at 4.32 Å). Se4 has 1 Ge at 2.33 Å, 1 Zn at 2.48 Å (Ge–Se–Zn 98°) and 3 Cs (1 at 3.73, 1 at 3.83 and 1 at 3.88 Å). Se5 has 2 Ge at 2.42 Å (83° apart) and 2 Cs at 3.76 and 3.87 Å. Se6 has 1 Ge at 2.35 Å, 1 Zn at 2.48 Å (Ge–Se–Zn 102°) and 2 Cs at 3.52 and 3.57 Å. Se7 has 1 Ge at 2.34 Å, 1 Zn at 2.46 Å (Ge–Se–Zn 105°) and 1 Cs at 3.62 Å. The shortest Ge–Ge distance is 3.21 Å and Zn–Ge 3.58 Å.", "Formation energy: −0.615 eV per atom, from bcc Cs (space group Im-3m), hcp Zn (space group P6_3/mmc), Ge (space group Fd-3m) and trigonal Se (space group P3_121).", "Magnetism: no moments survive from a start with parallel spins.", "Band gap (revPBE+D3): 1.31 eV, direct, at Γ."]}, "run_times": {"this_calculation": ["The learned potential PET-MAD, first guess at the structure, which DFT may not use (56 atoms): 11 s on 4 vCPUs (Intel Xeon).", "revPBE+D3 single point, 2 runs (56 atoms): 61 s (45 k-points) and 67 s (6 k-points, spin-polarised) on 16 vCPUs (AMD EPYC).", "revPBE+D3 relaxation (56 atoms, 6 k-points, 8 steps): 1.7 min on 16 vCPUs (AMD EPYC).", "revPBE+D3 single point with band energies, 2 runs (56 atoms, 8 k-points): 29 s (bands at 4 k-points) and 70 s (bands at 27 k-points) on 16 vCPUs (AMD EPYC).", "s-dftd3, D3 dispersion energies at several volumes (56 atoms): 1 s on 4 vCPUs (Intel Xeon).", "Together these used 89 vCPU-minutes."]}}